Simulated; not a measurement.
{"formula": "InTaS2", "space_group": "P-6m2", "property": "relaxed structure and formation energy", "method": {"name": "r²SCAN", "program": "dft", "known_error": "On compounds other than oxides and halides in our tests, it missed measured formation enthalpies by 0.06 eV per atom and volumes by 1.6% on average. Its competing phases and elements may have used any of our builds. Put on one zero, their energies agreed within 0.13 meV per atom in nine of ten, but about one magnetic run in fifty ended in another state."}, "notes": ["A learned potential took the relaxation's first steps, and DFT finished it. No distortion of lower symmetry was looked for, except any that an order of spins or orbitals brings, so the crystal may be unstable against one.", "The values with spin–orbit coupling rest on a further run, with no atom moved. All the others leave it out.", "The hull is built from a list of measured and predicted phases of these elements, in the same method. Most of those were relaxed by a learned potential and then loosely by DFT, which in a few left the potential's cell as it was.", "In our tests the cohesive energies of 22 transition metals missed by 0.4 eV per atom on average, and a compound carries its elements' errors in proportion.", "The states at the Fermi level are averaged over about 0.1 eV.", "The formation energy is relative to tetragonal In, bcc Ta and orthorhombic S₈."], "values": {"formation_energy_eV_per_atom": -1.009, "energy_above_hull_meV_per_atom": 0, "cohesive_energy_eV_per_atom": 5.07, "band_gap_eV": 0.0, "states_at_fermi_level_per_eV_per_atom": 0.34, "unenhanced_sommerfeld_coefficient_mJ_per_K2_per_mol_of_atoms": 0.8, "density_g_per_cm3": 7.14, "volume_Å3_per_atom": 20.92, "magnetic_order": "none", "formation_energy_with_spin_orbit_eV_per_atom": -1.004, "band_gap_with_spin_orbit_eV": 0.0, "states_at_fermi_level_with_spin_orbit_per_eV_per_atom": 0.33, "dimensions_of_bonding": 3, "is_polar": false, "nearest_neighbours_Å": {"Ta–S": 2.46, "In–S": 2.85}, "neighbours": {"In": "2 S at 2.85 Å (180° apart) and 6 In at 3.31 Å", "Ta": "6 S at 2.46 Å and 6 Ta at 3.31 Å [TaS₆ trigonal prism]", "S": "3 Ta at 2.46 Å and 1 In at 2.85 Å"}, "lowest_mixture_of_other_formulas": [{"formula": "In2Ta3S6", "space_group": "R32", "share_of_atoms": 0.917, "formation_energy_eV_per_atom": -1.062, "structure_is_from": "the Materials Project"}, {"formula": "In", "share_of_atoms": 0.083}], "energy_above_that_mixture_meV_per_atom": -36}, "structure": {"cell": {"a": 3.31, "c": 8.816}, "sites": [["In", "1a", 0, 0, 0], ["Ta", "1d", "1/3", "2/3", 0.5], ["S", "2g", 0, 0, 0.3235]], "relaxed_in": "r²SCAN", "before_relaxation": {"source": "a calculated one from the Materials Project", "space_group": "P-6m2", "cell": {"a": 3.316, "c": 8.83}, "sites": [["In", "1a", 0, 0, 0], ["Ta", "1d", "1/3", "2/3", 0.5], ["S", "2g", 0, 0, 0.3241]]}}, "notes_on_the_results": {"notes": ["Through its 6 S, Ta shares edges with 6 Ta. That count leaves out In.", "Another structure of this formula, one from our own calculations in space group P6_3/mmc, lies 5 meV per atom above the crystal, which counts as a tie, and has nearly the same volume.", "The relaxed crystal is itself among the listed phases, one from the Materials Project, and the Materials Project or the COD lists a sample in its space group.", "No lower state came from starting with parallel spins. The first, coarse run had moments, which died in the relaxation."]}, "run_times": {"relaxation_and_ground_state": ["r²SCAN single point, 4 runs (4 atoms): from 5 s (147 k-points, spin-polarised) to 9 s (484 k-points, spin-polarised, light settings) on 4 vCPUs (AMD EPYC), summing to 31 s.", "r²SCAN relaxation, 2 runs (4 atoms, 605 k-points, spin-polarised, 6 steps): 16 s each on 4 vCPUs (AMD EPYC).", "r²SCAN relaxation (4 atoms, 3,200 k-points, 6 steps): 13 s on 16 vCPUs (AMD EPYC).", "r²SCAN single point with band energies (4 atoms, 720 k-points, bands at 228 k-points): 11 s on 4 vCPUs (AMD EPYC).", "r²SCAN single point with density of states (4 atoms, 2,023 k-points): 16 s on 4 vCPUs (AMD EPYC).", "r²SCAN+SOC single point with density of states (4 atoms, 2,023 k-points): 18 s on 16 vCPUs (AMD EPYC).", "Together these used 14 vCPU-minutes."]}}